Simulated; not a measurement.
{"formula": "BaTe3", "space_group": "P-42_1m", "property": "relaxed structure and formation energy", "method": {"name": "r²SCAN+rVV10", "program": "dft", "known_error": "On compounds with a large volume per atom in our tests, it missed measured formation enthalpies by 0.06 eV per atom and volumes by 1.7% on average. Its competing phases and elements may have used any of our builds. Put on one zero, their energies agreed within 0.13 meV per atom in nine of ten, but about one magnetic run in fifty ended in another state."}, "notes": ["A learned potential took the relaxation's first steps, and DFT finished it. No distortion of lower symmetry was looked for, except any that an order of spins or orbitals brings, so the crystal may be unstable against one.", "The values with spin–orbit coupling rest on a further run, with no atom moved. All the others leave it out.", "The hull is built from a list of measured and predicted phases of these elements, in the same method. Most of those were relaxed by a learned potential and then loosely by DFT, which in a few left the potential's cell as it was.", "A label such as Te1 counts that element's sites, in the structure's order.", "The formation energy is relative to bcc Ba and trigonal Te.", "Without spin–orbit coupling, a narrow gap in r²SCAN+rVV10 of a compound of Sb, Te, Hg or Tl can be too wide as well as too narrow."], "structure": {"cell": {"a": 7.967, "c": 4.415}, "sites": [["Ba", "2a", 0, 0, 0], ["Te", "2c", 0, 0.5, 0.1175], ["Te", "4e", 0.2001, 0.7001, 0.4961]], "relaxed_in": "r²SCAN+rVV10", "before_relaxation": {"source": "a calculated one from the Materials Project", "space_group": "P-42_1m", "cell": {"a": 8.077, "c": 4.486}, "sites": [["Ba", "2a", 0, 0, 0], ["Te", "2c", 0, 0.5, 0.1281], ["Te", "4e", 0.1994, 0.6994, 0.4925]]}}, "values": {"formation_energy_eV_per_atom": -1.085, "energy_above_hull_meV_per_atom": 0, "cohesive_energy_eV_per_atom": 3.52, "band_gap_eV": 1.1, "gap_is_direct": false, "least_direct_gap_eV": 1.17, "density_g_per_cm3": 6.16, "volume_Å3_per_atom": 35.03, "magnetic_order": "none", "formation_energy_with_spin_orbit_eV_per_atom": -1.081, "band_gap_with_spin_orbit_eV": 1.0, "least_direct_gap_with_spin_orbit_eV": 1.0, "dimensions_of_bonding": 3, "is_polar": false, "nearest_neighbours_Å": {"Te–Te": 2.81, "Ba–Te": 3.61}, "neighbours": {"Ba": "12 Te (4 at 3.61, 4 at 3.63 and 4 at 4.02 Å) [distorted BaTe₁₂ cuboctahedron]", "Te1": "2 Te at 2.81 Å (107° apart) and 4 Ba at 4.02 Å", "Te2": "1 Te at 2.81 Å and 4 Ba (2 at 3.61 and 2 at 3.63 Å)"}, "lowest_mixture_of_other_formulas": [{"formula": "BaTe2", "space_group": "I4/mcm", "share_of_atoms": 0.75, "formation_energy_eV_per_atom": -1.433, "structure_is_from": "the Materials Project"}, {"formula": "Te", "share_of_atoms": 0.25}], "energy_above_that_mixture_meV_per_atom": -10}, "notes_on_the_results": {"notes": ["Through its 12 Te, Ba shares faces with 6 Ba, and corners with 12 Ba.", "Learned potentials relaxed some other structures of this formula and put them higher, and DFT didn't calculate them. The nearest is in space group Pmma, and is estimated to lie about 60 meV per atom higher.", "The relaxed crystal is itself among the listed phases, one from the Materials Project, and the Materials Project or the COD lists a sample in its space group.", "No moments survive from a start with parallel spins.", "The band gap is indirect, from a point near k = (0.06, 0.06, 0.5) to a point near k = (0, 0, 0.06). The least direct gap lies at a point near k = (0, 0, 0.06). Here k is in the reciprocal axes of the conventional cell."]}, "run_times": {"relaxation_and_ground_state": ["r²SCAN+rVV10 single point, 2 runs (8 atoms): 9 s (24 k-points) and 15 s (45 k-points, spin-polarised) on 4 vCPUs (AMD EPYC).", "r²SCAN+rVV10 relaxation, 2 runs (8 atoms): 22 s (45 k-points, 8 steps) and 25 s (160 k-points, 4 steps) on 4 vCPUs.", "r²SCAN+rVV10 single point with band energies, 4 runs (8 atoms, 45 k-points): from 9 s (bands at 13 k-points) to 19 s (bands at 41 k-points) on 4 vCPUs, summing to 62 s.", "r²SCAN+rVV10+SOC single point with band energies (8 atoms, 24 k-points, bands at 12 k-points): 40 s on 4 vCPUs (Intel Xeon 6975P-C).", "Together these used 12 vCPU-minutes."]}}